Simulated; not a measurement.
{"formula": "In2AlF9", "space_group": "P321", "property": "refractive index and optical absorption", "method": {"name": "r²SCAN by independent particles, moved to HSE06's gap, without excitons, local fields, phonons or spin–orbit coupling", "program": "dft", "known_error": "In our tests on 54 crystals with direct gaps over 1.2 eV, it missed the refractive index measured below the gap by 3% on average, while Abbe numbers were about a quarter too high, and absorption near the edge was often only half the measured."}, "notes": ["The onsets rest on HSE06's gap, which is too narrow in such halides, and leave out excitons, which lower a real edge and so take back part of that error. In our tests on five, that gap lay from 1.5 eV under the measured edge of absorption to 0.3 above it.", "The remaining notes are on the crystal's structure and ground state.", "The gap of a halide in r²SCAN is typically 25 to 35% too narrow, by our tests."], "values": {"refractive_index_at_long_wavelengths": 1.38, "electronic_permittivity": 1.91, "refractive_index_at_589_nm": 1.39, "birefringence_at_long_wavelengths": 0.004, "birefringence_at_589_nm": 0.004, "abbe_number": 90, "onset_of_direct_absorption_at_1_per_μm_eV": 7.55, "onset_above_band_gap_eV": 0.56, "onset_of_direct_absorption_at_10_per_μm_eV": 7.98, "direct_absorption_at_589_nm_per_μm": 0, "efficiency_of_an_ideal_solar_cell_0.5_μm_thick_by_direct_absorption_percent": 0.0}, "structure": {"cell": {"a": 5.542, "c": 6.933}, "sites": [["In", "2d", "1/3", "2/3", 0.3164], ["Al", "1a", 0, 0, 0], ["F", "3f", 0.5434, 0, 0.5], ["F", "6g", 0.1501, 0.3089, 0.1491]], "relaxed_in": "r²SCAN", "starting_structure": "a calculated one, made by putting other elements into a structure from the Materials Project or the Crystallography Open Database and relaxing it with the learned potential PET-OMat"}, "ground_state": {"method": "r²SCAN", "program": "dft", "energy_above_hull_meV_per_atom": 27, "magnetic_order": "none"}, "notes_on_the_results": {"notes": ["Every transition is moved up by 1.45 eV, which makes the least direct gap 7.12 eV, as in HSE06. The band gap in HSE06 is 6.99 eV, and without phonons nothing is absorbed between the two.", "The transition across r²SCAN's least direct gap, at Γ, is weak: its Kane energy 2|p|²/m is 0.03 eV, as a mean over polarisations (0.00 across c and 0.08 along c). The first transition at that point whose mean Kane energy is 1 eV or more lies 0.59 eV higher.", "Direct absorption that is under 1 per μm, but can still matter in a thick piece, begins at the least direct gap of 7.12 eV.", "Some polarisation reaches 1 per μm at 7.41 eV, and at 7.71 eV all of them do, a spread of 0.30 eV. By axis, it is first reached at 7.41 eV across c and 7.71 eV along c.", "Up to 14 eV, the mean ε₂, smoothed, has peaks of 0.67 at 9.2 eV, 0.81 at 10.5 eV, 0.83 at 11.2 eV and 1.3 at 12.7 eV."]}, "run_times": {"this_property": ["HSE06 single point with band energies (12 atoms, 36 k-points, bands at 3 k-points): 21 s on 16 vCPUs (AMD EPYC).", "r²SCAN single point with independent-particle optics, 2 runs (12 atoms, 100 k-points): 8 s (1 k-point for the optics, 27 empty bands) and 5.5 min (42 empty bands) on 4 vCPUs (AMD EPYC).", "Together these used 28 vCPU-minutes."]}}